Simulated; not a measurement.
{"material": "amorphous Si₄O₅N₂", "defect": "W in place of Si", "method": "These results are calculated by density functional theory, in the hybrid HSE06 unless a key names another functional. The film is modelled by 6 periodic cells, with no surface, which were chosen from 32 for a low energy, a wide gap and few dangling bonds. First learned NEP potentials quenched them from the melt at about 4 K/ps and a chosen density, with springs against gas molecules, and the learned PET-MAD-S 1.6 annealed those. r²SCAN then aged each by keeping whichever of over 100 local disturbances lowered it, and r²SCAN+rVV10 relaxed it to zero stress. Plain r²SCAN then relaxed its atoms once more. Each site is a random Si atom of a cell. The film only relaxes about the defect, and isn't melted or annealed with it, so an impurity that was there during growth may be bonded otherwise. Our plane-wave PAW DFT code relaxed each charge at fixed volume and spin, first in r²SCAN (500 eV) from distorted starts and from the neighbouring charges' structures, and then in HSE06 (450 eV) from the best of those, at the k-point (¼, ¼, ¼), with Γ too for the band edges. Spin–orbit coupling and zero-point motion are left out. Charged cells have Kumagai and Oba's correction, and vertical levels that of Gake et al., both in our own code, with the film's dielectric constants from perturbation theory in r²SCAN, at Γ in one to three of its cells.", "known_error": "In our tests, mostly on vacancies, H and main-group guests in oxides and nitrides, a site's thermodynamic level in HSE06 moved by 0.05 eV in VASP at the same structures (root mean square), by 0.2 in a cell four times as large, and by 0.2 with 60% more starts, which moved a mean of six sites by 0.1. Most hardly moved, and a few by 1 eV or more. Those starts moved HSE06's vertical levels by 0.4 eV, and formation energies in both HSE06 and r²SCAN by 0.2, apart from two sites in Si₃N₄. Where we compared them, HSE06's gaps of such cells lay from about 1.5 eV under measured ones (SiO₂ and AlN) to about 1 over (Nb₂O₅), so whether a level near an edge is in a real film's gap isn't settled.", "check_against_measurements": "We found no measured level of an identified defect in an amorphous nitride. In HSE06, eleven vertical levels in amorphous oxides were 0.9 eV from measured absorption, photoemission and detrapping energies (root mean square), which misses our bar of 0.6, though an absorption also has the attraction that these leave out. The error in a change was 1.2 eV, against 2.1 for predicting none. HSE06's thermodynamic levels in two silicate glasses failed against redox potentials in melts: under 80% of pairs were in order, and changes were worse than predicting none. A melt compensates each charge and these cells don't, and the errors follow the defect's charge, by about 1 eV for each unit.", "warnings": ["Some of these results are doubtful; see the notes after them."], "definitions": "A level is the Fermi level at which two relaxed charges are equal in energy, whatever barrier lies between them. A vertical level keeps the atoms of its first charge, and has no attraction between electron and hole. Each method's edges are its own highest filled and lowest empty levels of the same cell with nothing added. They can be tail states, and they and the film's own traps can lie on the miscoordinated atoms that a fast quench leaves. U is the level at which a charge gains an electron less that at which it loses one. It is given only at sites where every carrier is on or beside the defect, and the spin on the W changes in both steps with no bond between anions made or broken, so its mean needn't be the difference of the mean levels. A carrier counts as spread if under about half of it lies in a sphere of 15 atoms' volume. So small a cell can't hold a shallow, hydrogen-like state. A state with no unpaired electron is spin-restricted. Each method has its own state of each charge, which is the lowest that it found, except that one with a spread carrier has to be 0.7 eV lower to count, and one with a carrier trapped elsewhere 0.5 eV. Charges that weren't tried can be lower, as the film itself can trap further carriers. A bond is any contact within 0.45 Å of the covalent radii's sum that no third atom bridges at over 80°. Formation energies have the Fermi level at the method's own valence edge, and exchange atoms with bcc W and Si. They leave out what the glass itself gained, where undoing the defect shows a gain. If the W held all the change, its formal valence would be the charge plus 4.", "charges_tried": ["+2", "+1", "0", "−1"], "sites": 6, "levels": [{"charges": "+2/+1", "above_valence_edge_in_hse06_ev": {"mean": 0.52, "standard_deviation": 0.58, "sites": 6}, "below_conduction_edge_in_hse06_ev": {"mean": 4.94, "standard_deviation": 0.3, "sites": 6}, "above_valence_edge_by_site_in_hse06_ev": [1.28, -0.11, 0.22, 0.68, -0.03, 1.06], "above_valence_edge_in_r2scan_ev": {"mean": -0.02, "standard_deviation": 0.55, "sites": 6}, "notes_on_hse06": ["At 2 of the 6 sites it lies below the valence edge, so charge +2 is at best metastable."]}, {"charges": "+1/0", "above_valence_edge_in_hse06_ev": {"mean": 2.29, "standard_deviation": 0.5, "sites": 6}, "below_conduction_edge_in_hse06_ev": {"mean": 3.16, "standard_deviation": 0.26, "sites": 6}, "above_valence_edge_by_site_in_hse06_ev": [2.66, 2.15, 2.0, 2.44, 1.55, 2.97], "above_valence_edge_in_r2scan_ev": {"mean": 1.72, "standard_deviation": 0.51, "sites": 6}}, {"charges": "0/−1", "above_valence_edge_in_hse06_ev": {"mean": 3.68, "standard_deviation": 0.6, "sites": 6}, "below_conduction_edge_in_hse06_ev": {"mean": 1.77, "standard_deviation": 0.3, "sites": 6}, "above_valence_edge_by_site_in_hse06_ev": [4.37, 3.85, 2.98, 4.02, 2.89, 3.96], "above_valence_edge_in_r2scan_ev": {"mean": 2.92, "standard_deviation": 0.62, "sites": 6}}], "vertical_levels": [{"from_charge": "+2", "to_charge": "+1", "above_valence_edge_in_hse06_ev": {"mean": 1.77, "standard_deviation": 0.76, "sites": 6}, "below_conduction_edge_in_hse06_ev": {"mean": 3.69, "standard_deviation": 0.45, "sites": 6}, "above_valence_edge_by_site_in_hse06_ev": [2.99, 1.08, 1.32, 1.91, 1.07, 2.23]}, {"from_charge": "+1", "to_charge": "+2", "above_valence_edge_in_hse06_ev": {"mean": -0.69, "standard_deviation": 0.39, "sites": 6}, "below_conduction_edge_in_hse06_ev": {"mean": 6.14, "standard_deviation": 0.22, "sites": 6}, "above_valence_edge_by_site_in_hse06_ev": [-0.35, -1.13, -0.88, -0.52, -1.06, -0.18], "notes_on_hse06": ["At all 6 sites it lies within the valence band."]}, {"from_charge": "+1", "to_charge": "0", "above_valence_edge_in_hse06_ev": {"mean": 3.31, "standard_deviation": 0.5, "sites": 6}, "below_conduction_edge_in_hse06_ev": {"mean": 2.15, "standard_deviation": 0.34, "sites": 6}, "above_valence_edge_by_site_in_hse06_ev": [3.49, 3.11, 3.21, 3.45, 2.54, 4.04]}, {"from_charge": "0", "to_charge": "+1", "above_valence_edge_in_hse06_ev": {"mean": 1.22, "standard_deviation": 0.56, "sites": 6}, "below_conduction_edge_in_hse06_ev": {"mean": 4.24, "standard_deviation": 0.23, "sites": 6}, "above_valence_edge_by_site_in_hse06_ev": [1.82, 1.02, 0.68, 1.41, 0.54, 1.84]}, {"from_charge": "0", "to_charge": "−1", "above_valence_edge_in_hse06_ev": {"mean": 5.22, "standard_deviation": 0.5, "sites": 6}, "below_conduction_edge_in_hse06_ev": {"mean": 0.24, "standard_deviation": 0.38, "sites": 6}, "above_valence_edge_by_site_in_hse06_ev": [5.45, 5.07, 5.22, 5.1, 4.49, 6.0], "notes_on_hse06": ["At 2 of the 6 sites it lies within the conduction band."]}, {"from_charge": "−1", "to_charge": "0", "above_valence_edge_in_hse06_ev": {"mean": 2.31, "standard_deviation": 0.77, "sites": 6}, "below_conduction_edge_in_hse06_ev": {"mean": 3.14, "standard_deviation": 0.45, "sites": 6}, "above_valence_edge_by_site_in_hse06_ev": [3.26, 2.36, 1.64, 2.74, 1.17, 2.7]}], "u_by_charge_in_hse06_ev": {"+1": {"mean": 1.77, "standard_deviation": 0.3, "sites": 6}, "0": {"mean": 1.39, "standard_deviation": 0.34, "sites": 6}}, "states_in_hse06": [{"charge": "+2", "sites_where_it_is_the_lowest_of_the_charges_tried_somewhere_in_the_gap": 4, "sites_by_unpaired_electrons": {"0": 6}, "bonds_of_the_added_W": {"N": {"mean_number": 2.3, "mean_length_angstrom": 1.9}, "O": {"mean_number": 1.8, "mean_length_angstrom": 1.78}}, "formation_energy_in_r2scan_ev": {"mean": 2.98, "standard_deviation": 0.99, "sites": 6}}, {"charge": "+1", "sites_by_where_its_carriers_lie": {"on or beside the defect": 6}, "sites_where_it_is_the_lowest_of_the_charges_tried_somewhere_in_the_gap": 6, "sites_by_unpaired_electrons": {"1": 6}, "sites_by_element_with_most_spin": {"W": 6}, "spin_on_the_added_W_where_the_state_has_unpaired_electrons": {"mean": 0.74, "standard_deviation": 0.02, "sites": 6}, "bonds_of_the_added_W": {"N": {"mean_number": 2.3, "mean_length_angstrom": 1.95}, "O": {"mean_number": 1.8, "mean_length_angstrom": 1.83}}, "formation_energy_in_r2scan_ev": {"mean": 2.96, "standard_deviation": 0.51, "sites": 6}}, {"charge": "0", "sites_by_where_its_carriers_lie": {"on or beside the defect": 6}, "sites_where_it_is_the_lowest_of_the_charges_tried_somewhere_in_the_gap": 6, "sites_by_unpaired_electrons": {"2": 5, "0": 1}, "sites_by_element_with_most_spin": {"W": 5}, "spin_on_the_added_W_where_the_state_has_unpaired_electrons": {"mean": 1.49, "standard_deviation": 0.03, "sites": 5}, "bonds_of_the_added_W": {"N": {"mean_number": 2.2, "mean_length_angstrom": 1.96}, "O": {"mean_number": 2.0, "mean_length_angstrom": 1.95}}, "formation_energy_in_r2scan_ev": {"mean": 4.68, "standard_deviation": 0.4, "sites": 6}}, {"charge": "−1", "sites_by_where_its_carriers_lie": {"on or beside the defect": 6}, "sites_where_it_is_the_lowest_of_the_charges_tried_somewhere_in_the_gap": 6, "sites_by_unpaired_electrons": {"1": 5, "3": 1}, "sites_by_element_with_most_spin": {"W": 6}, "spin_on_the_added_W_where_the_state_has_unpaired_electrons": {"mean": 0.97, "standard_deviation": 0.68, "sites": 6}, "bonds_of_the_added_W": {"N": {"mean_number": 2.2, "mean_length_angstrom": 2.03}, "O": {"mean_number": 2.0, "mean_length_angstrom": 1.95}, "Si": {"mean_number": 0.7, "mean_length_angstrom": 2.51}}, "formation_energy_in_r2scan_ev": {"mean": 7.6, "standard_deviation": 0.68, "sites": 6}}], "film": {"cells": 6, "atoms_in_a_cell": {"N": 20, "O": 50, "Si": 40}, "atoms_of_all_its_cells_by_number_of_bonds_in_r2scan": {"N": {"2": 3, "3": 117}, "O": {"2": 298, "3": 2}, "Si": {"3": 1, "4": 239}}, "density_in_r2scan_rvv10_g_per_cm3": 2.5, "static_dielectric_constant_in_r2scan": 4.69, "electronic_dielectric_constant_in_r2scan": 2.55, "gap_in_hse06_ev": 5.45, "gap_in_r2scan_ev": 4.48, "cells_found_to_trap_one_hole_stably_with_nothing_added_in_hse06": "6 of 6", "level_of_that_hole_above_valence_edge_in_hse06_ev": {"mean": 0.21, "standard_deviation": 0.18, "sites": 6}, "cells_found_to_trap_one_electron_stably_with_nothing_added_in_hse06": "6 of 6", "level_of_that_electron_above_valence_edge_in_hse06_ev": {"mean": 4.62, "standard_deviation": 0.86, "sites": 6}}, "notes_on_the_results": {"warnings": ["HSE06 often shares a hole between two O in silica, as at five of our six sites of Al there, where spin resonance finds it on one."]}, "run_times": ["a batch of r²SCAN relaxations in our DFT code, 101 runs (110 atoms): 12 to 1,034 s each on 16 vCPUs (AMD EPYC, Intel Xeon).", "a batch of r²SCAN single points in our DFT code, 6 runs (110 atoms): 8 to 16 s each on 16 vCPUs (AMD EPYC).", "a batch of HSE06 relaxations in our DFT code, 41 runs (110 atoms): 56 to 934 s each on 16 vCPUs (AMD EPYC).", "a batch of HSE06 single points in our DFT code, 12 runs (110 atoms): 26 to 1,474 s each on 16 vCPUs (AMD EPYC)."]}